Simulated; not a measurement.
{"formula": "Cs2NaTlCl4", "space_group": "P2/m", "property": "Bader charges", "method": {"name": "r²SCAN+rVV10, with Bader's analysis of the density", "program": "our DFT code", "known_error": "In our tests on over 100 crystals, our DFT code's and VASP's mean charges of an element differed by 0.01 e in the median, and by about 0.3 e at most, in perchlorates, where our DFT code's match a calculation with all the electrons."}, "notes": ["A Bader charge is not an oxidation state: in a salt it's usually smaller, and in an alloy it also counts how the atoms share the space.", "Our own script averages the atoms' charges, and gives any maximum of the density on a bond between two like atoms of a non-metal or metalloid to those atoms.", "The values leave out spin–orbit coupling.", "The remaining notes are on the crystal's structure and ground state.", "Without spin–orbit coupling, the gap in r²SCAN+rVV10 of a halide of Tl or Pb is typically about 10% too narrow.", "With spin–orbit coupling a gap in r²SCAN+rVV10 is usually too narrow, so it needn't be nearer the real one than the gap without."], "values": {"mean_charges_e": {"Cs": 0.85, "Na": 0.9, "Tl": 0.71, "Cl": -0.83}, "mean_basin_volumes_Å3": {"Cs": 38.5, "Na": 10.6, "Tl": 32.1, "Cl": 36.9}}, "structure": {"cell": {"a": 7.909, "b": 4.515, "c": 7.955, "beta": 108.7}, "sites": [["Cs", "1a", 0, 0, 0], ["Cs", "1e", 0.5, 0.5, 0], ["Na", "1f", 0, 0.5, 0.5], ["Tl", "1g", 0.5, 0, 0.5], ["Cl", "2m", 0.2204, 0, 0.7074], ["Cl", "2n", 0.24, 0.5, 0.2879]], "relaxed_in": "r²SCAN+rVV10", "starting_structure": "a calculated one from the Alexandria database"}, "ground_state": {"method": "r²SCAN+rVV10", "program": "our DFT code", "energy_above_hull_meV_per_atom": 74, "magnetic_order": "none"}, "run_times": {"this_property": ["Our DFT code, r²SCAN+rVV10 single point with Bader charges (8 atoms, 128 k-points): 27 s on 4 vCPUs (Intel Xeon)."]}}